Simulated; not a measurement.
{"formula": "SnS2", "space_group": "P-3m1", "property": "the electronic and static permittivities, Born charges and optical vibrations at Γ", "method": {"name": "the dielectric response, starting from the crystal as relaxed in HSEsol", "program": "our DFT code", "run_in": "HSEsol", "as_run": ["Our DFT code calculated the response to a field and the vibrations at Γ by perturbation theory in HSEsol, for the relaxed crystal."], "by_quantity": ["birefringence: HSEsol, of the electrons alone, at long wavelengths; in size", "refractive index: HSEsol, of the electrons alone, at long wavelengths"], "in_general": "Perturbation theory gives the electronic permittivity and, except in most magnets, the Born charges. Where it can't take the ground state's functional, another stands in. Harmonic vibrations give the ions' part. Against measurements, r²SCAN's electronic permittivity was typically 5% off (HSE06's 2%), at worst 31% high or 66% low, and the top frequency 3%. Across 120 crystals, r²SCAN's static permittivity was typically 4% off below 20, and 21% above. Our DFT code gives the electrons' response and force constants. A repeat uses VASP. Our own scripts take slopes where runs give only forces or Berry phases, impose symmetry and sum rules, find the modes, and apply Gonze and Lee's formulas."}, "notes": ["Our DFT code calculated the response to a field and the vibrations at Γ by perturbation theory in HSEsol, for the relaxed crystal."], "values": {"electronic_permittivity": 6.0, "static_permittivity": 12.0, "refractive_index": 2.449, "birefringence": 0.596, "lowest_optical_vibration_at_Γ_in_cm⁻¹": 207, "highest_vibration_at_Γ_without_the_longitudinal_shift_in_cm⁻¹": 357, "highest_vibration_at_Γ_with_the_longitudinal_shift_in_cm⁻¹": 371}, "structure": {"cell": {"a": 3.634, "c": 6.216}, "sites": [["Sn", "1a", 0, 0, 0], ["S", "2d", "1/3", "2/3", 0.2324]], "relaxed_in": "HSEsol", "starting_structure": "a measured one from the Crystallography Open Database"}, "notes_on_the_results": {"notes": ["Electronic permittivity ε∞, with the ions held: 6.93 in the plane of a and b and 4.14 along c, with a mean of 6.00. Well below the gap and above the vibrations, the mean gives a refractive index of 2.449, and the birefringence is 0.596, with the lower index for a field along c.", "Born charges in e, as means over directions: Sn +3.84 (principal values +1.58, +4.97 and +4.97), S −1.92 (principal values −2.48, −2.48 and −0.79).", "Static permittivity, with the ions free and the cell held: 15.8 in the plane of a and b and 4.47 along c, with a mean of 12.0. Of the 6.02 that the ions add to the mean, 5.91 comes from the vibration at 215 cm⁻¹ (kinetic energy 65% S and 35% Sn). The polar vibrations' mean frequency, weighted by what each adds and taken over inverse squares, is 216 cm⁻¹.", "Optical vibrations at Γ, without the longitudinal shift, in cm⁻¹: 207 (×2), 215* (×2), 323, 357*. Those marked * are infrared-active. The lowest one's kinetic energy is 100% S, and the highest one's 65% S and 35% Sn. With the field that a long polar wave brings, the highest frequency in any direction is 371 cm⁻¹."]}, "run_times": {"this_calculation": ["Our DFT code, HSEsol DFPT Γ-point phonons with their ground state (3 atoms, 243 k-points): 1.8 min on 16 vCPUs (Intel Xeon).", "Our DFT code, HSEsol single point (3 atoms, 75 k-points): 5 s on 16 vCPUs (Intel Xeon).", "Our DFT code, HSEsol DFPT permittivity and Born charges with their ground state (3 atoms, 75 k-points, 600-point k-mesh for the field's response in a reduced basis, 32-point k-mesh for the exact exchange in that response): 1.9 min on 16 vCPUs (Intel Xeon).", "Together these used 61 vCPU-minutes."]}}